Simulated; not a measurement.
{"formula": "CsThS3", "space_group": "C2/m", "property": "orbital make-up of the electronic states", "method": {"name": "r²SCAN+rVV10, with Löwdin's projections of the states", "program": "our DFT code", "known_error": "In our tests on 61 crystals, our DFT code and VASP agreed within 0.05 eV on a centre and 1 point on a share nine times in ten, but another choice of orbitals often changes a share by 10 to 60% of itself, and typically moves a centre by 0.1 eV, or by 0.3 for an early metal's d and 0.7 for a metal's p."}, "notes": ["Our DFT code projects the states on free atoms' orbitals, made orthogonal by Löwdin's method, and our own script averages over energy, so counts and shares are approximate.", "A shell's centre is the mean energy of the middle 80% of its filled states, over all its element's atoms, and its marks are the means around their 10% and 90% points. Its count includes its share of the bonds, so a formally empty shell has one too.", "Energies are from the valence-band top, and states are counted down to −12 eV, or −17 for Cs 5p, Th 6d and S 3p. A shell may have gaps between its marks, so its centre is a mean and needn't be a level. Weight in a distant band can pull a mark far out, and the centre too.", "The shares of the highest filled and the lowest empty state are means over any states that are degenerate with them. Those within 0.3 eV can differ, since a flatter band nearby can outweigh that state.", "In reality the 5f states of Th are much changed by spin–orbit coupling and by correlation, which are left out, so their figures are only a rough guide.", "The rest of the states lies in shells that aren't named, such as most elements' outer s, or in no orbital, as between the atoms. At the lowest empty state it is so large that the named shells are a poor description. Most metals' empty p shells aren't projected on, so their neighbours' counts and shares take in part of that weight.", "The empty d shell of Cs isn't projected on, so the other atoms' shares take in part of that weight.", "The d shell of Th is wide enough to take in part of the neighbours' states, so its weight in the filled states can be too high.", "The f shell of Th is empty in the free atom, so its count is mixed in from other states, and its weight in the filled states depends much on the projection.", "r²SCAN puts the empty f levels of Th too low, so their share of the lowest empty states can be too high.", "These states are calculated without spin–orbit coupling, which would split Cs 5p, Th 5f and Th 6d.", "The remaining notes are on the crystal's structure and ground state.", "The gap in r²SCAN+rVV10 is typically 20 to 30% too narrow, by our tests."], "structure": {"cell": {"a": 17.866, "b": 4.232, "c": 9.993, "beta": 124.15}, "sites": [["Cs", "4i", 0.0961, 0, 0.4354], ["Th", "4i", 0.3269, 0, 0.9271], ["S", "4i", 0.15, 0, 0.8595], ["S", "4i", 0.2294, 0, 0.2847], ["S", "4i", 0.4789, 0, 0.8796]], "relaxed_in": "r²SCAN+rVV10", "starting_structure": "a calculated one from the Alexandria database"}, "values": {"filled_shells": {"Cs 5p": {"electrons_per_atom": 6.0, "centre_eV": -8.31, "lower_mark_eV": -8.7, "upper_mark_eV": -8.0}, "Th 6d": {"electrons_per_atom": 2.2, "centre_eV": null, "lower_mark_eV": null, "upper_mark_eV": -1.6}, "Th 5f": {"electrons_per_atom": 0.6, "centre_eV": -1.6, "lower_mark_eV": -5.2, "upper_mark_eV": -0.9}, "S 3p": {"electrons_per_atom": 4.6, "centre_eV": -2.16, "lower_mark_eV": -4.3, "upper_mark_eV": -0.7}}, "shares_within_0.3_eV_of_the_valence_band_top_percent": {"S 3p": 93, "Th 5f": 2, "Th 6d": 2, "the rest": 3}, "shares_within_0.3_eV_of_the_conduction_band_bottom_percent": {"S 3p": 46, "Th 5f": 12, "Th 6d": 10, "the rest": 32}, "shares_of_the_highest_filled_state_percent": {"S 3p": 94, "Th 5f": 3, "the rest": 2}, "shares_of_the_lowest_empty_state_percent": {"S 3p": 41, "Th 6d": 9, "Th 5f": 7, "the rest": 43}}, "ground_state": {"method": "r²SCAN+rVV10", "program": "our DFT code", "energy_above_hull_meV_per_atom": 68, "magnetic_order": "none"}, "notes_on_the_results": {"notes": ["Part of Th 6d lies far down, among the s bands, which pull its lower mark down to −11.6 eV, and can pull its centre too, which comes out at −3.85 eV, so neither is given as a value.", "The highest energy at which Cs 5p holds most of the states is −8.00 eV, and the next band begins 3.30 eV above that."]}, "run_times": {"this_property": ["Our DFT code, r²SCAN+rVV10 single point with density of states (10 atoms, 7×7×7 k-mesh, 14×14×14 k-mesh for the density of states): 2.9 min on 16 vCPUs (Intel Xeon)."]}}